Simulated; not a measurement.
{"formula": "CsCrSnSe4", "space_group": "Pm", "property": "orbital make-up of the electronic states", "method": {"name": "r²SCAN+rVV10, with Löwdin's projections of the states", "program": "our DFT code", "known_error": "In our tests on 61 crystals, our DFT code and VASP agreed within 0.05 eV on a centre and 1 point on a share nine times in ten, but another choice of orbitals often changes a share by 10 to 60% of itself, and typically moves a centre by 0.1 eV, or by 0.3 for an early metal's d and 0.7 for a metal's p."}, "notes": ["Our DFT code projects the states on free atoms' orbitals, made orthogonal by Löwdin's method, and our own script averages over energy, so counts and shares are approximate.", "A shell's centre is the mean energy of the middle 80% of its filled states, over all its element's atoms, and its marks are the means around their 10% and 90% points. Its count includes its share of the bonds, so a formally empty shell has one too.", "Energies are from the valence-band top, and states are counted down to −17 eV. A shell may have gaps between its marks, so its centre is a mean and needn't be a level. Weight in a distant band can pull a mark far out, and the centre too.", "The shares of the highest filled and the lowest empty state are means over any states that are degenerate with them. Those within 0.3 eV can differ, since a flatter band nearby can outweigh that state.", "The rest of the states lies in shells that aren't named, such as most elements' outer s, or in no orbital, as between the atoms. Most metals' empty p shells aren't projected on, so their neighbours' counts and shares take in part of that weight.", "The empty d shell of Cs isn't projected on, so the other atoms' shares take in part of that weight.", "These states are calculated without spin–orbit coupling, which would split Cs 5p, Se 4p and Sn 5p.", "The remaining notes are on the crystal's structure and ground state.", "Without a U, the gap in r²SCAN+rVV10 of a compound with moments on an open d shell can be several times too narrow.", "r²SCAN+rVV10 can choose the wrong magnetic order, or give one to a crystal that really has none."], "values": {"filled_shells": {"Cs 5p": {"electrons_per_atom": 6.0, "centre_eV": -8.56, "lower_mark_eV": -9.1, "upper_mark_eV": -8.2}, "Cr 3d": {"electrons_per_atom": 4.7, "centre_eV": -1.77, "lower_mark_eV": -4.0, "upper_mark_eV": -0.7}, "Sn 5s": {"electrons_per_atom": 1.3, "centre_eV": -7.47, "lower_mark_eV": -13.3, "upper_mark_eV": -4.8}, "Sn 5p": {"electrons_per_atom": 2.1, "centre_eV": null, "lower_mark_eV": null, "upper_mark_eV": -1.7}, "Se 4p": {"electrons_per_atom": 4.7, "centre_eV": -2.09, "lower_mark_eV": -4.5, "upper_mark_eV": -0.5}}, "shares_within_0.3_eV_of_the_valence_band_top_percent": {"Se 4p": 88, "Cr 3d": 8, "Sn 5p": 2, "the rest": 3}, "shares_within_0.3_eV_of_the_conduction_band_bottom_percent": {"Se 4p": 45, "Sn 5s": 29, "Cr 3d": 17, "Sn 5p": 2, "the rest": 7}, "shares_of_the_highest_filled_state_percent": {"Se 4p": 94, "Sn 5p": 2, "the rest": 3}, "shares_of_the_lowest_empty_state_percent": {"Se 4p": 45, "Sn 5s": 28, "Cr 3d": 18, "Sn 5p": 1, "the rest": 8}}, "structure": {"cell": {"a": 6.485, "b": 3.845, "c": 8.824, "beta": 105.09}, "sites": [["Cs", "1a", 0, 0, 0], ["Cr", "1a", 0.1329, 0, 0.5044], ["Sn", "1b", 0.6348, 0.5, 0.5051], ["Se", "1a", 0.5135, 0, 0.6816], ["Se", "1a", 0.7506, 0, 0.3272], ["Se", "1b", 0.0431, 0.5, 0.6699], ["Se", "1b", 0.2276, 0.5, 0.3403]], "relaxed_in": "r²SCAN+rVV10", "starting_structure": "a calculated one, made by putting other elements into a structure from the Materials Project or the Crystallography Open Database and relaxing it with the learned potential PET-OMat"}, "ground_state": {"method": "r²SCAN+rVV10", "program": "our DFT code", "energy_above_hull_meV_per_atom": 0, "magnetic_order": "antiferromagnetic"}, "notes_on_the_results": {"notes": ["Part of Sn 5p lies far down, among the s bands, which pull its lower mark down to −12.7 eV, and can pull its centre too, which comes out at −5.33 eV, so neither is given as a value.", "The highest energy at which Cs 5p holds most of the states is −8.01 eV, and the next band begins 0.65 eV above that."]}, "run_times": {"this_property": ["Our DFT code, r²SCAN+rVV10 single point with density of states (14 atoms, 96 k-points, 450-point k-mesh for the density of states, spin-polarised): 3.0 min on 16 vCPUs (Intel Xeon)."]}}